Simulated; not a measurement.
{"formula": "Zn16Al13", "space_group": "I-43m", "property": "orbital make-up of the electronic states", "method": {"name": "r²SCAN, with Löwdin's projections of the states", "program": "our DFT code", "known_error": "In our tests on 61 crystals, our DFT code and VASP agreed within 0.05 eV on a centre and 1 point on a share nine times in ten, but another choice of orbitals often changes a share by 10 to 60% of itself, and typically moves a centre by 0.1 eV, or by 0.3 for an early metal's d and 0.7 for a metal's p."}, "notes": ["Our DFT code projects the states on free atoms' orbitals, made orthogonal by Löwdin's method, and our own script averages over energy, so counts and shares are approximate.", "A shell's centre is the mean energy of the middle 80% of its filled states, over all its element's atoms, and its marks are the means around their 10% and 90% points. Its count includes its share of the bonds, so a formally empty shell has one too.", "In our tests against measurement (in arXiv:1505.05245 and arXiv:2007.11150), r²SCAN put the d states of Zn and Cd 1.6 to 3.2 eV too high.", "Energies are from the Fermi level, and states are counted down to −17 eV. A shell may have gaps between its marks, so its centre is a mean and needn't be a level. Weight in a distant band can pull a mark far out, and the centre too.", "Densities of states are of both spins, and are converged to about 5%, except beside narrow peaks and in dips. Those at the Fermi level are averaged over about 0.1 eV, so beside a steep edge they take in its tail."], "caution": "Some of these results are doubtful; see the notes after them.", "values": {"filled_shells": {"Zn 3d": {"electrons_per_atom": 10.0, "centre_eV": -7.84, "lower_mark_eV": -8.3, "upper_mark_eV": -7.4}, "Al 3p": {"electrons_per_atom": 2.8, "centre_eV": -4.25, "lower_mark_eV": -8.6, "upper_mark_eV": -0.9}}, "states_at_the_fermi_level_per_eV_per_atom": 0.26, "mean_states_per_eV_per_atom_in_ranges_from_the_fermi_level": {"−1.5 to 0 eV": 0.31, "−0.3 to 0 eV": 0.27, "0 to 0.3 eV": 0.3, "0 to 1.5 eV": 0.34}, "shares_at_the_fermi_level_percent": {"Al 3p": 43, "Zn 3d": 2, "the rest": 55}, "states_at_the_fermi_level_per_eV_per_atom_of_its_element": {"Zn 3d": 0.009, "Al 3p": 0.25}}, "structure": {"cell": {"a": 9.716}, "sites": [["Zn", "8c", 0.1622, 0.1622, 0.1622], ["Zn", "24g", 0.1368, 0.1368, 0.4436], ["Al", "2a", 0, 0, 0], ["Al", "24g", 0.0976, 0.0976, 0.709]], "relaxed_in": "r²SCAN", "starting_structure": "a guess, made by putting other elements into another crystal's structure, and relaxing or resizing it with learned potentials"}, "ground_state": {"method": "r²SCAN", "program": "our DFT code", "energy_above_hull_meV_per_atom": 103, "magnetic_order": "none"}, "notes_on_the_results": {"notes": ["Within 1.5 eV of the Fermi level the density of states, per eV and atom and averaged over about 0.1 eV, is highest (0.41) at the upper end of that range. Within 1.5 eV of the Fermi level it is lowest (0.26) at the Fermi level.", "The rest of the states lies in shells that aren't named, such as most elements' outer s, or in no orbital, as between the atoms. At the Fermi level it is so large that the named shells are a poor description. Most metals' empty p shells aren't projected on, so their neighbours' counts and shares take in part of that weight."]}, "run_times": {"this_property": ["Our DFT code, r²SCAN single point with density of states (29 atoms, 5×5×5 k-mesh, 10×10×10 k-mesh for the density of states): 87 s on 16 vCPUs (Intel Xeon)."]}}